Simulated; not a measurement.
{"formula": "TlGdMnSe3", "space_group": "Cmcm", "property": "refractive index and optical absorption", "method": {"name": "r²SCAN+rVV10 by independent particles, moved to HSE06's gap, without excitons, local fields, phonons or spin–orbit coupling", "program": "dft", "known_error": "We have no test on magnets, and in our tests on 54 other crystals with direct gaps over 1.2 eV, it missed the refractive index measured below the gap by 3% on average."}, "notes": ["The onsets share the error of HSE06's gap. In our tests on 44 magnetic insulators of 3d metals, HSE06 missed the measured gap, mostly an edge of absorption, by 0.7 eV on average, and was usually too wide.", "The remaining notes are on the crystal's structure and ground state.", "Without a U, the gap in r²SCAN+rVV10 of a compound with moments on an open d shell can be several times too narrow.", "r²SCAN+rVV10 can choose the wrong magnetic order, or give one to a crystal that really has none."], "caution": "Some of these results are doubtful; see the notes after them.", "structure": {"cell": {"a": 4.16, "b": 14.211, "c": 11.08}, "sites": [["Tl", "4c", 0, 0.2531, 0.25], ["Gd", "4a", 0, 0, 0], ["Mn", "4c", 0, 0.5421, 0.25], ["Se", "4c", 0, 0.9375, 0.25], ["Se", "8f", 0, 0.3666, 0.5594]], "relaxed_in": "r²SCAN+rVV10", "starting_structure": "a calculated one from the Open Quantum Materials Database"}, "values": {"refractive_index_at_long_wavelengths": 2.64, "electronic_permittivity": 6.99, "refractive_index_at_589_nm": 2.9, "refractive_index_at_589_nm_by_polarisation": {"along a": 2.97, "along b": 2.79, "along c": 2.95}, "birefringence_at_long_wavelengths": 0.122, "birefringence_at_589_nm": 0.176, "abbe_number": null, "onset_of_direct_absorption_at_1_per_μm_eV": 2.66, "onset_above_band_gap_eV": 0.22, "onset_of_direct_absorption_at_10_per_μm_eV": 3.09, "direct_absorption_at_589_nm_per_μm": 0, "efficiency_of_an_ideal_solar_cell_0.5_μm_thick_by_direct_absorption_percent": 9.1}, "ground_state": {"method": "r²SCAN+rVV10", "program": "dft", "energy_above_hull_meV_per_atom": 34, "magnetic_order": "antiferromagnetic"}, "notes_on_the_results": {"notes": ["Every transition is moved up by 0.68 eV, which makes the least direct gap 2.56 eV, as in HSE06. The band gap in HSE06 is 2.44 eV, and without phonons nothing is absorbed between the two.", "The transition across r²SCAN+rVV10's least direct gap is weak: its Kane energy 2|p|²/m is 0.02 eV, as a mean over polarisations (0.00 along a, 0.01 along b and 0.05 along c). The first transition at that point whose mean Kane energy is 1 eV or more lies 1.32 eV higher.", "Some polarisation reaches 1 per μm at 2.61 eV, and at 2.72 eV all of them do, a spread of 0.12 eV. By axis, it is first reached at 2.72 eV along a, 2.70 eV along b and 2.61 eV along c.", "Up to 10 eV, the mean ε₂, smoothed by 0.1 eV, has a peak of 10 at 5.0 eV.", "The mean index rises by 0.3118 from 656 to 486 nm, for an Abbe number of 6.1, which doesn't count, since the crystal absorbs at or near those wavelengths.", "Sunlight (AM1.5G) offers 7.0 mA/cm² above the band gap of 2.44 eV, of which a film 500 nm thick on a mirror, with no reflection at its front, absorbs 4.7 by direct transitions. With only the radiative loss of a perfect absorber with that gap, a film's efficiency would be 9.1%.", "In a magnet one shift for all transitions is crude, and those within an ion's own shell, which colour many such crystals, are missing. Its magnetic order, with its orbitals, has less symmetry than the given structure, and so adds to any difference between polarisations. Domains, or warmth, would average that part out. If p, d or f levels of Tl form a band edge, spin–orbit coupling mixes them, which can brighten a weak or forbidden transition, though not one that parity forbids, and can shrink the spread between polarisations. r²SCAN+rVV10 misplaces the f levels of Gd, so the transitions from or to them are unreliable.", "The order of its spins splits polarisations that the given structure makes alike, so the spread of the onsets is unsure, and the birefringence may owe something to that order.", "The remaining notes are on the crystal's structure and ground state.", "In its magnetic order, a distortion shifts atoms by up to 0.01 Å, which is averaged out in the structure that is given."]}, "run_times": {"this_property": ["HSE06 single point with band energies (24 atoms, 12 k-points, bands at 10 k-points, spin-polarised): 4.2 min on 32 vCPUs (Intel Xeon).", "r²SCAN+rVV10 single point with independent-particle optics (24 atoms, 60 k-points, 373 bands, k·p interpolation between the k-points, spin-polarised): 3.0 min on 16 vCPUs (AMD EPYC).", "r²SCAN+rVV10 single point with independent-particle optics (24 atoms, 60 k-points, 1 k-point for the optics, 112 empty bands, spin-polarised): 7.5 min on 16 vCPUs (Intel Xeon).", "Together these used 5.0 vCPU-hours."]}}